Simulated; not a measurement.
{"material": "amorphous Si₀.₇Ti₀.₃O₂ on InP", "family": "amorphous insulators on silicon, germanium and other cubic channels", "design": {"channel": "InP", "host": "Si", "guest": "Ti", "share": 0.3, "nitrogen": 0}, "what": "one periodic stack of amorphous Si₀.₇Ti₀.₃O₂ and InP(001), with two interfaces", "formula": "In48Ti15O112P40Si35", "method": "A stack is periodic, with two abrupt interfaces on InP(001), and has no native oxide, interlayer, hydrogen or fixed charge. Both of the channel's faces end in In. The insulator has just enough extra anions to take the electrons of the faces' cut bonds. The insulator was melted and quenched between the faces by the learned potential PET-MAD, with every mass set to 25 u, under restraints that keep the channel whole, its back bonds free of anions, the anions apart and the film unpolarised. Then r²SCAN relaxed it for up to about eight steps at one k-point, with the channel's inner planes held, and lined up the two sides by the potentials at their atoms. The insulator's edges are medians over 6 cells of the glass alone, which PET-MAD quenched and r²SCAN relaxed. They are from PBE0 with 1/ε∞ of exact exchange, in one snapshot of PET-MAD's zero-point and 300 K vibrations. The channel's edges are HSE06's at r²SCAN's lattice, with the valence edge raised as spin–orbit coupling raises r²SCAN's. The code is our DFT code, but for the channel's lattice and spin–orbit shift and the glass's ε∞, which are VASP's.", "check_against_measurements": {"summary": "This method failed its check, against internal photoemission from one group on 12 channels and photoemission from seven groups on silicon. Between channels, a change in the insulator's conduction edge over the channel's valence edge was 0.68 eV off (root mean square), where 0.5 was allowed and predicting no change gives 0.70. A change of insulator was 0.69 eV off for electrons, against 0.64, and 0.87 for holes, against 0.92. Without silica, both were about twice as far off as predicting no change. Against internal photoemission, the conduction edges of insulators other than silica lay 0.5 eV too low on silicon, on average, and 0.5 eV too high on germanium. Barriers for holes were 0.7 eV too high on average, and Al₂O₃'s and HfO₂'s on silicon 0.9 to 2.3 eV too high. Nine of the alloy channels weren't compared, SiGe among them. The channel's gap, which the barrier for electrons subtracts, is unchecked, as are the density, the permittivity and the bonds.", "properties": {}}, "caveats": ["The potential feels no long-range field, and it sets where the ions near the interface end up, and so the interface's dipole. Melting eight pairs again in r²SCAN moved their mean barriers by up to 0.7 eV, and the standard errors leave that out.", "A stack has a gap if r²SCAN gives it over 0.3 eV at its one k-point. The others are averaged in, and the mean is unsound if they are the majority.", "By our own rule, a cell is partly crystallised if its cations' strongest Bragg peak is over half a perfect crystal's. Glassy ones have 0.15 to 0.4 of it, and some lie between.", "The hybrid's gaps of these glasses can miss those of real films by about 2 eV either way. Silica's is 9.9 eV against a measured 8.9 (Afanas'ev and Stesmans, 2000)."], "this_stack": {"electron_barrier_ev": 2.336, "hole_barrier_ev": 3.547, "r2scan_gap_at_one_k_point_ev": 1.721}, "mean_of_all_stacks": {"electron_barrier_ev": 2.582, "hole_barrier_ev": 3.3, "percent_with_a_gap": 100.0}, "partly_crystallised": false, "strongest_bragg_peak_of_the_cations": 0.151, "mean_atom_of_the_channel_faces": {"bonds_to_insulator_anions": 2.438, "bonds_to_insulator_cations": 0.312, "bonds_along_the_face": 0.0, "share_with_under_four_bonds": 0.0}, "largest_force_left_ev_angstrom": 0.091, "quench_ps": 13.8, "structure_from_learned_potential": {"lattice_angstrom": [[11.81, 0.0, 0.0], [0.0, 11.81, 0.0], [0.0, 0.0, 33.855]], "sites_fractional": [["In", 0.9408, 0.9846, 0.434], ["In", 0.2543, 0.2717, 0.4385], ["In", 0.9976, 0.5214, 0.4339], ["In", 0.2516, 0.7555, 0.4348], ["In", 0.4985, 0.9767, 0.4367], ["In", 0.7237, 0.2155, 0.4282], ["In", 0.4543, 0.5094, 0.4432], ["In", 0.7426, 0.7758, 0.4398], ["P", 0.1201, 0.3799, 0.3942], ["P", 0.3687, 0.1221, 0.3984], ["P", 0.1195, 0.8845, 0.3958], ["P", 0.3683, 0.626, 0.3884], ["P", 0.6129, 0.3817, 0.399], ["P", 0.8724, 0.1264, 0.3843], ["P", 0.6189, 0.8703, 0.3866], ["P", 0.8629, 0.6303, 0.3927], ["In", 0.0049, 0.255, 0.3471], ["In", 0.248, 0.0004, 0.3508], ["In", 0.9994, 0.7501, 0.3513], ["In", 0.246, 0.4967, 0.3473], ["In", 0.4965, 0.2492, 0.3521], ["In", 0.7439, 0.994, 0.3451], ["In", 0.4973, 0.7455, 0.346], ["In", 0.7458, 0.4955, 0.3512], ["P", 0.125, 0.125, 0.3052], ["P", 0.375, 0.375, 0.3052], ["P", 0.125, 0.625, 0.3052], ["P", 0.375, 0.875, 0.3052], ["P", 0.625, 0.125, 0.3052], ["P", 0.875, 0.375, 0.3052], ["P", 0.625, 0.625, 0.3052], ["P", 0.875, 0.875, 0.3052], ["In", 0.0, 0.0, 0.2616], ["In", 0.25, 0.25, 0.2616], ["In", 0.0, 0.5, 0.2616], ["In", 0.25, 0.75, 0.2616], ["In", 0.5, 0.0, 0.2616], ["In", 0.75, 0.25, 0.2616], ["In", 0.5, 0.5, 0.2616], ["In", 0.75, 0.75, 0.2616], ["P", 0.125, 0.375, 0.218], ["P", 0.375, 0.125, 0.218], ["P", 0.125, 0.875, 0.218], ["P", 0.375, 0.625, 0.218], ["P", 0.625, 0.375, 0.218], ["P", 0.875, 0.125, 0.218], ["P", 0.625, 0.875, 0.218], ["P", 0.875, 0.625, 0.218], ["In", 0.0, 0.25, 0.1744], ["In", 0.25, 0.0, 0.1744], ["In", 0.0, 0.75, 0.1744], ["In", 0.25, 0.5, 0.1744], ["In", 0.5, 0.25, 0.1744], ["In", 0.75, 0.0, 0.1744], ["In", 0.5, 0.75, 0.1744], ["In", 0.75, 0.5, 0.1744], ["P", 0.125, 0.125, 0.1308], ["P", 0.375, 0.375, 0.1308], ["P", 0.125, 0.625, 0.1308], ["P", 0.375, 0.875, 0.1308], ["P", 0.625, 0.125, 0.1308], ["P", 0.875, 0.375, 0.1308], ["P", 0.625, 0.625, 0.1308], ["P", 0.875, 0.875, 0.1308], ["In", 0.9984, 0.0007, 0.0884], ["In", 0.2485, 0.2545, 0.0897], ["In", 0.0032, 0.4982, 0.0902], ["In", 0.2506, 0.7482, 0.0852], ["In", 0.5101, 0.9922, 0.0881], ["In", 0.7513, 0.2487, 0.0859], ["In", 0.498, 0.5075, 0.0866], ["In", 0.7525, 0.7455, 0.0856], ["P", 0.1328, 0.3853, 0.0471], ["P", 0.3877, 0.1339, 0.0524], ["P", 0.1196, 0.8777, 0.0428], ["P", 0.3756, 0.6254, 0.0384], ["P", 0.6339, 0.3904, 0.0444], ["P", 0.8747, 0.1147, 0.042], ["P", 0.6323, 0.8748, 0.0414], ["P", 0.8861, 0.6179, 0.047], ["In", 0.0087, 0.2505, 0.0095], ["In", 0.2489, 0.0212, 0.0133], ["In", 0.9982, 0.7423, 0.0002], ["In", 0.2479, 0.4981, 0.9937], ["In", 0.4969, 0.2674, 0.0079], ["In", 0.7769, 0.9652, 0.993], ["In", 0.4878, 0.7731, 0.9986], ["In", 0.771, 0.4969, 0.9982], ["Si", 0.8417, 0.5094, 0.8774], ["Si", 0.0398, 0.3014, 0.7967], ["Ti", 0.4258, 0.0926, 0.7252], ["Ti", 0.132, 0.658, 0.5137], ["Si", 0.9744, 0.3762, 0.936], ["O", 0.1006, 0.9164, 0.5563], ["O", 0.8645, 0.4626, 0.7248], ["O", 0.882, 0.9974, 0.7736], ["O", 0.5707, 0.8526, 0.8725], ["Si", 0.5204, 0.8714, 0.6819], ["O", 0.2251, 0.2491, 0.6471], ["O", 0.2513, 0.2906, 0.9163], ["O", 0.8699, 0.1229, 0.566], ["O", 0.7583, 0.942, 0.5968], ["Si", 0.1094, 0.9746, 0.8471], ["O", 0.73, 0.6531, 0.9752], ["O", 0.7898, 0.763, 0.6443], ["O", 0.0821, 0.0689, 0.7418], ["Si", 0.9516, 0.0987, 0.7508], ["Si", 0.466, 0.8158, 0.9006], ["O", 0.3517, 0.1209, 0.9517], ["O", 0.069, 0.7274, 0.676], ["Si", 0.7523, 0.7391, 0.6896], ["O", 0.2531, 0.4946, 0.7715], ["O", 0.4808, 0.3519, 0.8144], ["Si", 0.2027, 0.3938, 0.7449], ["O", 0.1759, 0.0011, 0.8064], ["Ti", 0.4241, 0.3607, 0.5245], ["O", 0.4032, 0.1811, 0.6829], ["Si", 0.21, 0.9188, 0.5281], ["O", 0.0914, 0.4352, 0.7202], ["O", 0.6404, 0.8169, 0.6937], ["Si", 0.4103, 0.4356, 0.8426], ["O", 0.6007, 0.1191, 0.4617], ["O", 0.4203, 0.793, 0.6989], ["O", 0.0533, 0.2845, 0.8436], ["O", 0.5951, 0.4731, 0.6273], ["O", 0.5165, 0.4906, 0.5012], ["O", 0.418, 0.5579, 0.8215], ["O", 0.8792, 0.5811, 0.8389], ["Ti", 0.2347, 0.7376, 0.8594], ["Ti", 0.342, 0.8979, 0.6123], ["Ti", 0.6103, 0.607, 0.5162], ["Si", 0.8083, 0.6996, 0.9383], ["O", 0.441, 0.4205, 0.8903], ["O", 0.3852, 0.929, 0.9857], ["Ti", 0.2685, 0.5524, 0.5806], ["O", 0.1668, 0.1579, 0.5807], ["Si", 0.8833, 0.2413, 0.5895], ["O", 0.5179, 0.7261, 0.532], ["O", 0.7176, 0.6089, 0.6995], ["Ti", 0.2261, 0.1747, 0.5316], ["O", 0.6989, 0.537, 0.5532], ["O", 0.9509, 0.2089, 0.7791], ["O", 0.9058, 0.127, 0.7067], ["Si", 0.4693, 0.5032, 0.6418], ["O", 0.3188, 0.4199, 0.5557], ["Ti", 0.6573, 0.4155, 0.5826], ["O", 0.3752, 0.7335, 0.8792], ["Si", 0.6926, 0.0355, 0.4849], ["O", 0.0915, 0.0851, 0.8753], ["O", 0.1208, 0.6257, 0.4616], ["Si", 0.7985, 0.0095, 0.5577], ["O", 0.1172, 0.8569, 0.7473], ["O", 0.6752, 0.6445, 0.4716], ["O", 0.6883, 0.0436, 0.5326], ["O", 0.5572, 0.0358, 0.9482], ["Si", 0.4247, 0.0049, 0.9473], ["O", 0.8644, 0.8281, 0.9729], ["O", 0.5082, 0.1901, 0.7554], ["O", 0.2729, 0.4182, 0.8533], ["O", 0.9773, 0.3153, 0.5652], ["O", 0.7706, 0.3166, 0.5916], ["O", 0.757, 0.5957, 0.7744], ["O", 0.3575, 0.6486, 0.4757], ["Ti", 0.7469, 0.2418, 0.8571], ["Si", 0.8464, 0.8738, 0.6252], ["O", 0.548, 0.341, 0.5565], ["Ti", 0.088, 0.5862, 0.9309], ["O", 0.8783, 0.7779, 0.7967], ["O", 0.7668, 0.0889, 0.952], ["O", 0.2975, 0.0152, 0.742], ["Si", 0.3028, 0.4122, 0.9009], ["O", 0.4016, 0.3854, 0.6485], ["Si", 0.7013, 0.8219, 0.8655], ["O", 0.1505, 0.2778, 0.4995], ["O", 0.7634, 0.9223, 0.8395], ["O", 0.4029, 0.6436, 0.7519], ["O", 0.1676, 0.5893, 0.6207], ["O", 0.512, 0.7603, 0.9406], ["O", 0.7758, 0.5852, 0.9086], ["Ti", 0.5833, 0.3079, 0.7771], ["O", 0.9999, 0.251, 0.9188], ["O", 0.813, 0.0878, 0.4687], ["O", 0.264, 0.638, 0.6897], ["O", 0.3963, 0.9347, 0.9082], ["O", 0.2013, 0.8117, 0.4978], ["O", 0.4758, 0.5777, 0.6818], ["O", 0.285, 0.0317, 0.6272], ["O", 0.6922, 0.2456, 0.807], ["Si", 0.9825, 0.8457, 0.554], ["O", 0.8842, 0.9236, 0.5341], ["O", 0.8808, 0.3646, 0.9714], ["O", 0.2705, 0.6711, 0.5468], ["O", 0.9844, 0.9281, 0.8382], ["Si", 0.7415, 0.5187, 0.7352], ["O", 0.1808, 0.8779, 0.8692], ["O", 0.9889, 0.4263, 0.788], ["O", 0.1199, 0.515, 0.539], ["O", 0.9495, 0.8236, 0.5992], ["O", 0.2964, 0.3486, 0.7147], ["Ti", 0.0125, 0.7568, 0.7249], ["O", 0.7785, 0.3898, 0.8688], ["Ti", 0.0463, 0.384, 0.5232], ["O", 0.2493, 0.7938, 0.6328], ["O", 0.3694, 0.3696, 0.468], ["O", 0.6516, 0.1757, 0.8917], ["Si", 0.3278, 0.5988, 0.7881], ["O", 0.2638, 0.5124, 0.9304], ["O", 0.9099, 0.2018, 0.6346], ["Si", 0.1735, 0.9801, 0.7588], ["Si", 0.9856, 0.488, 0.745], ["Si", 0.3913, 0.662, 0.7053], ["Si", 0.8065, 0.6659, 0.8107], ["O", 0.8994, 0.8334, 0.4531], ["Si", 0.0065, 0.1925, 0.8749], ["Si", 0.3314, 0.2932, 0.6729], ["O", 0.5199, 0.9906, 0.705], ["O", 0.7672, 0.7991, 0.9069], ["O", 0.3256, 0.8949, 0.5548], ["O", 0.3376, 0.3264, 0.9849], ["Si", 0.1843, 0.6862, 0.6542], ["O", 0.1621, 0.2931, 0.7746], ["O", 0.6479, 0.4211, 0.7448], ["O", 0.1348, 0.6491, 0.8856], ["O", 0.9606, 0.4691, 0.9003], ["O", 0.3958, 0.8677, 0.4685], ["O", 0.8613, 0.7812, 0.7155], ["Si", 0.8744, 0.9106, 0.8112], ["O", 0.7022, 0.711, 0.8371], ["O", 0.3698, 0.2099, 0.5268], ["O", 0.0057, 0.7275, 0.5313], ["O", 0.6522, 0.9106, 0.4721], ["O", 0.0827, 0.4334, 0.9571], ["O", 0.6025, 0.2488, 0.9622], ["O", 0.2133, 0.0392, 0.5058], ["O", 0.9596, 0.4258, 0.4842], ["O", 0.1631, 0.1719, 0.9822], ["O", 0.4819, 0.8881, 0.6353], ["Ti", 0.3854, 0.7615, 0.5098], ["Si", 0.1872, 0.1301, 0.6274], ["Si", 0.2702, 0.2307, 0.9584], ["O", 0.2476, 0.6945, 0.8079], ["O", 0.1432, 0.6483, 0.9768], ["Si", 0.947, 0.0959, 0.6621], ["O", 0.3987, 0.574, 0.6085], ["O", 0.8919, 0.9713, 0.655], ["O", 0.8779, 0.1622, 0.8622], ["Si", 0.6472, 0.1402, 0.9384], ["O", 0.9482, 0.6619, 0.9425], ["O", 0.0815, 0.0814, 0.6525], ["O", 0.0104, 0.6223, 0.75]]}, "structure_after_r2scan": {"lattice_angstrom": [[11.81, 0.0, 0.0], [0.0, 11.81, 0.0], [0.0, 0.0, 33.855]], "sites_fractional": [["In", 0.9375, 0.9885, 0.4337], ["In", 0.2496, 0.268, 0.4392], ["In", 0.9942, 0.5179, 0.4332], ["In", 0.2473, 0.7528, 0.4348], ["In", 0.493, 0.9726, 0.4365], ["In", 0.7194, 0.2168, 0.4294], ["In", 0.4508, 0.5055, 0.4429], ["In", 0.7398, 0.775, 0.4413], ["P", 0.1194, 0.3788, 0.3941], ["P", 0.3651, 0.1206, 0.3988], ["P", 0.116, 0.8852, 0.3965], ["P", 0.3678, 0.6267, 0.3888], ["P", 0.6106, 0.382, 0.3994], ["P", 0.8681, 0.1308, 0.3846], ["P", 0.618, 0.8692, 0.3871], ["P", 0.859, 0.6305, 0.3933], ["In", 0.0047, 0.2546, 0.3469], ["In", 0.2458, 0.9982, 0.3509], ["In", 0.998, 0.7492, 0.3519], ["In", 0.2461, 0.4968, 0.3476], ["In", 0.4955, 0.2479, 0.3525], ["In", 0.7434, 0.9935, 0.3457], ["In", 0.4968, 0.745, 0.3459], ["In", 0.745, 0.4946, 0.3512], ["P", 0.125, 0.125, 0.3052], ["P", 0.375, 0.375, 0.3052], ["P", 0.125, 0.625, 0.3052], ["P", 0.375, 0.875, 0.3052], ["P", 0.625, 0.125, 0.3052], ["P", 0.875, 0.375, 0.3052], ["P", 0.625, 0.625, 0.3052], ["P", 0.875, 0.875, 0.3052], ["In", 0.0, 0.0, 0.2616], ["In", 0.25, 0.25, 0.2616], ["In", 0.0, 0.5, 0.2616], ["In", 0.25, 0.75, 0.2616], ["In", 0.5, 0.0, 0.2616], ["In", 0.75, 0.25, 0.2616], ["In", 0.5, 0.5, 0.2616], ["In", 0.75, 0.75, 0.2616], ["P", 0.125, 0.375, 0.218], ["P", 0.375, 0.125, 0.218], ["P", 0.125, 0.875, 0.218], ["P", 0.375, 0.625, 0.218], ["P", 0.625, 0.375, 0.218], ["P", 0.875, 0.125, 0.218], ["P", 0.625, 0.875, 0.218], ["P", 0.875, 0.625, 0.218], ["In", 0.0, 0.25, 0.1744], ["In", 0.25, 0.0, 0.1744], ["In", 0.0, 0.75, 0.1744], ["In", 0.25, 0.5, 0.1744], ["In", 0.5, 0.25, 0.1744], ["In", 0.75, 0.0, 0.1744], ["In", 0.5, 0.75, 0.1744], ["In", 0.75, 0.5, 0.1744], ["P", 0.125, 0.125, 0.1308], ["P", 0.375, 0.375, 0.1308], ["P", 0.125, 0.625, 0.1308], ["P", 0.375, 0.875, 0.1308], ["P", 0.625, 0.125, 0.1308], ["P", 0.875, 0.375, 0.1308], ["P", 0.625, 0.625, 0.1308], ["P", 0.875, 0.875, 0.1308], ["In", 0.9976, 0.002, 0.0869], ["In", 0.2524, 0.2501, 0.0909], ["In", 0.0016, 0.4987, 0.0893], ["In", 0.2542, 0.7446, 0.0841], ["In", 0.5109, 0.9903, 0.0879], ["In", 0.7533, 0.248, 0.0847], ["In", 0.4964, 0.5058, 0.0869], ["In", 0.7522, 0.7466, 0.086], ["P", 0.1446, 0.3889, 0.0494], ["P", 0.3827, 0.1261, 0.0522], ["P", 0.1145, 0.8683, 0.0421], ["P", 0.3874, 0.6274, 0.0359], ["P", 0.6263, 0.3865, 0.0443], ["P", 0.8845, 0.1245, 0.0377], ["P", 0.6398, 0.88, 0.0405], ["P", 0.8724, 0.6094, 0.0456], ["In", 0.0362, 0.2545, 0.0078], ["In", 0.252, 0.0042, 0.0131], ["In", 0.9858, 0.736, 0.0007], ["In", 0.2539, 0.4972, 0.9951], ["In", 0.4907, 0.2603, 0.0085], ["In", 0.7823, 0.9726, 0.9913], ["In", 0.5315, 0.7513, 0.994], ["In", 0.7483, 0.4986, 0.9952], ["Si", 0.8265, 0.5082, 0.879], ["Si", 0.017, 0.2944, 0.7963], ["Ti", 0.406, 0.0843, 0.7271], ["Ti", 0.1243, 0.6527, 0.5134], ["Si", 0.9284, 0.3625, 0.936], ["O", 0.0888, 0.9135, 0.5546], ["O", 0.842, 0.4544, 0.7231], ["O", 0.8591, 0.9896, 0.7726], ["O", 0.5458, 0.8382, 0.8703], ["Si", 0.5049, 0.8656, 0.6815], ["O", 0.2068, 0.2424, 0.6476], ["O", 0.2373, 0.2701, 0.915], ["O", 0.8596, 0.1147, 0.5672], ["O", 0.7442, 0.931, 0.5954], ["Si", 0.0834, 0.9657, 0.8482], ["O", 0.6975, 0.6614, 0.9746], ["O", 0.7792, 0.7546, 0.6438], ["O", 0.0634, 0.0574, 0.7436], ["Si", 0.9326, 0.0895, 0.7506], ["Si", 0.4419, 0.8043, 0.8994], ["O", 0.3638, 0.1177, 0.9495], ["O", 0.0498, 0.723, 0.6745], ["Si", 0.738, 0.7358, 0.6891], ["O", 0.2261, 0.4898, 0.771], ["O", 0.4582, 0.352, 0.8146], ["Si", 0.1795, 0.3866, 0.7447], ["O", 0.1563, 0.986, 0.8084], ["Ti", 0.4165, 0.3589, 0.5243], ["O", 0.3807, 0.1711, 0.6847], ["Si", 0.2015, 0.9146, 0.528], ["O", 0.0685, 0.4244, 0.7192], ["O", 0.6281, 0.8167, 0.6916], ["Si", 0.383, 0.4315, 0.8428], ["O", 0.5938, 0.1171, 0.461], ["O", 0.409, 0.7814, 0.6977], ["O", 0.0286, 0.2779, 0.8433], ["O", 0.5802, 0.465, 0.6314], ["O", 0.5166, 0.4842, 0.5], ["O", 0.3854, 0.5544, 0.8223], ["O", 0.8659, 0.5791, 0.8404], ["Ti", 0.2015, 0.7292, 0.8622], ["Ti", 0.3278, 0.8926, 0.6124], ["Ti", 0.6066, 0.601, 0.5176], ["Si", 0.7911, 0.7038, 0.9395], ["O", 0.4122, 0.4188, 0.8907], ["O", 0.3911, 0.9246, 0.9863], ["Ti", 0.2587, 0.5484, 0.5815], ["O", 0.156, 0.1518, 0.5805], ["Si", 0.872, 0.2353, 0.5895], ["O", 0.5088, 0.7159, 0.5326], ["O", 0.699, 0.6082, 0.7007], ["Ti", 0.218, 0.1704, 0.5316], ["O", 0.6873, 0.5318, 0.557], ["O", 0.9305, 0.2009, 0.7782], ["O", 0.8917, 0.118, 0.706], ["Si", 0.4529, 0.4932, 0.6451], ["O", 0.3101, 0.4201, 0.5546], ["Ti", 0.6447, 0.4108, 0.5859], ["O", 0.3452, 0.7273, 0.8783], ["Si", 0.6852, 0.035, 0.4849], ["O", 0.0631, 0.0785, 0.8748], ["O", 0.1157, 0.6236, 0.461], ["Si", 0.7866, 0.0033, 0.5576], ["O", 0.1021, 0.8456, 0.7474], ["O", 0.6799, 0.6436, 0.4753], ["O", 0.6782, 0.0432, 0.5325], ["O", 0.5592, 0.0142, 0.9428], ["Si", 0.4246, 0.9944, 0.9467], ["O", 0.8504, 0.8213, 0.9708], ["O", 0.4871, 0.1853, 0.7564], ["O", 0.2464, 0.4045, 0.8526], ["O", 0.9652, 0.3086, 0.5644], ["O", 0.7581, 0.3091, 0.5916], ["O", 0.7426, 0.5827, 0.7756], ["O", 0.3487, 0.6398, 0.477], ["Ti", 0.7249, 0.2429, 0.856], ["Si", 0.834, 0.8659, 0.6241], ["O", 0.5365, 0.3407, 0.5582], ["Ti", 0.0638, 0.5648, 0.9343], ["O", 0.857, 0.77, 0.7957], ["O", 0.7656, 0.0809, 0.9458], ["O", 0.279, 0.0055, 0.7442], ["Si", 0.2753, 0.3954, 0.9001], ["O", 0.3853, 0.3744, 0.6495], ["Si", 0.6781, 0.8131, 0.8646], ["O", 0.142, 0.273, 0.4995], ["O", 0.7376, 0.9131, 0.8376], ["O", 0.3687, 0.6481, 0.7541], ["O", 0.1515, 0.584, 0.6199], ["O", 0.4859, 0.7393, 0.9376], ["O", 0.7603, 0.5856, 0.91], ["Ti", 0.5594, 0.3068, 0.7769], ["O", 0.961, 0.2405, 0.9173], ["O", 0.8055, 0.0881, 0.4692], ["O", 0.2439, 0.6344, 0.6893], ["O", 0.3799, 0.9254, 0.9089], ["O", 0.1961, 0.8071, 0.4979], ["O", 0.4525, 0.5618, 0.6867], ["O", 0.2718, 0.0261, 0.6275], ["O", 0.6703, 0.2474, 0.8058], ["Si", 0.9715, 0.8414, 0.5527], ["O", 0.8718, 0.9182, 0.5332], ["O", 0.8115, 0.3722, 0.9591], ["O", 0.2604, 0.6664, 0.5478], ["O", 0.9594, 0.9203, 0.8373], ["Si", 0.7212, 0.513, 0.7351], ["O", 0.1488, 0.8695, 0.8729], ["O", 0.965, 0.4187, 0.7868], ["O", 0.1093, 0.5099, 0.5381], ["O", 0.9381, 0.818, 0.598], ["O", 0.2756, 0.3428, 0.7152], ["Ti", 0.9963, 0.7494, 0.7241], ["O", 0.7628, 0.3897, 0.8684], ["Ti", 0.0361, 0.3788, 0.5228], ["O", 0.2332, 0.7885, 0.632], ["O", 0.3637, 0.3676, 0.4682], ["O", 0.6329, 0.1751, 0.8908], ["Si", 0.2944, 0.596, 0.7894], ["O", 0.2225, 0.4851, 0.9315], ["O", 0.9004, 0.198, 0.6346], ["Si", 0.1548, 0.9688, 0.7606], ["Si", 0.963, 0.4791, 0.7436], ["Si", 0.3695, 0.6548, 0.7068], ["Si", 0.7895, 0.6575, 0.8112], ["O", 0.8976, 0.8354, 0.4512], ["Si", 0.977, 0.185, 0.8736], ["Si", 0.3122, 0.2848, 0.674], ["O", 0.4995, 0.9827, 0.7061], ["O", 0.7456, 0.7973, 0.9062], ["O", 0.3151, 0.8912, 0.5554], ["O", 0.336, 0.3212, 0.9817], ["Si", 0.1664, 0.6817, 0.6533], ["O", 0.1399, 0.2864, 0.7747], ["O", 0.6238, 0.4184, 0.7436], ["O", 0.1079, 0.6398, 0.8914], ["O", 0.9454, 0.4621, 0.9014], ["O", 0.3919, 0.857, 0.467], ["O", 0.846, 0.7782, 0.7152], ["Si", 0.8501, 0.9026, 0.8101], ["O", 0.6835, 0.7002, 0.8372], ["O", 0.3612, 0.2086, 0.5266], ["O", 0.9968, 0.7238, 0.5299], ["O", 0.6471, 0.9092, 0.4726], ["O", 0.0316, 0.3973, 0.9652], ["O", 0.596, 0.225, 0.9646], ["O", 0.2087, 0.0347, 0.5054], ["O", 0.9527, 0.4201, 0.483], ["O", 0.1713, 0.1565, 0.9818], ["O", 0.4678, 0.8839, 0.6351], ["Ti", 0.3784, 0.7539, 0.5093], ["Si", 0.1728, 0.123, 0.6272], ["Si", 0.2741, 0.2182, 0.9571], ["O", 0.2091, 0.6848, 0.8105], ["O", 0.123, 0.6232, 0.9798], ["Si", 0.9333, 0.0889, 0.6614], ["O", 0.3854, 0.5675, 0.6118], ["O", 0.8767, 0.9655, 0.6533], ["O", 0.8509, 0.1556, 0.8577], ["Si", 0.6407, 0.1271, 0.9363], ["O", 0.926, 0.6478, 0.9467], ["O", 0.0675, 0.0712, 0.6517], ["O", 0.9895, 0.6133, 0.7479]]}, "definitions": "The barrier for holes is the channel's valence edge less the insulator's, and that for electrons is the insulator's conduction edge less the channel's. By our own rule, the glass's valence edge passes over one filled level for every 20 anions, which in oxides usually puts it 0.2 to 0.7 eV under the highest, and with nitrogen can put it further. Its conduction edge passes over up to as many empty levels that are spread over fewer than ten atoms.", "run_times": ["r²SCAN and HSE06 on the channel's crystal in our DFT code (8 atoms): 28 s on 16 vCPUs (AMD EPYC).", "melt, quench and vibrations of the glass with PET-MAD, 6 runs (111 atoms): 951 to 2,157 s each on 4 vCPUs (AMD EPYC, Intel Xeon).", "r²SCAN relaxation of the glass in our DFT code, 6 runs (111 atoms): 108 to 285 s each on 16 vCPUs (AMD EPYC).", "levels of the glass in our DFT code, once with HSE06 and twice with dielectric-dependent PBE0, 6 runs (111 atoms): 272 to 908 s each on 16 vCPUs (AMD EPYC, Intel Xeon).", "melt and quench of the insulator on the channel with PET-MAD, 10 runs (250 atoms): 1,313 to 2,666 s each on 16 vCPUs (AMD EPYC).", "r²SCAN relaxation of the stack in our DFT code, 10 runs (250 atoms): 185 to 471 s each on 16 vCPUs (AMD EPYC, Intel Xeon)."]}